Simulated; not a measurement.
{"formula": "Rh5Ga2P", "space_group": "Pbam", "property": "plasma frequency and Fermi velocity", "method": {"name": "r²SCAN", "program": "The DFT code and BoltzTraP2 26.3.1", "known_error": "In our tests on 28 metals, its plasma frequencies missed the measured ones by 13% in the median and were mostly too high, most of all in the magnets Fe and FeSn, at 1.7 and 2.6 times the measured."}, "notes": ["BoltzTraP2 interpolated the bands from 432 irreducible k-points. The sums over the Fermi surface are at 300 K, without spin–orbit coupling. The plasma frequency is Drude's, unscreened. All electrons are taken to have one mean free path λ, which isn't calculated. Correlations that make electrons heavier are left out."], "structure": {"cell": {"a": 5.507, "b": 10.024, "c": 3.926}, "sites": [["Rh", "2a", 0, 0, 0], ["Rh", "4g", 0.1317, 0.2826, 0], ["Rh", "4h", 0.166, 0.598, 0.5], ["Ga", "4h", 0.1054, 0.8476, 0.5], ["P", "2c", 0, 0.5, 0]], "relaxed_in": "r²SCAN", "starting_structure": "a calculated one from the Open Quantum Materials Database"}, "values": {"plasma_frequency_eV": 2.83, "rms_fermi_velocity_1e5_m_per_s": 2.69, "resistivity_times_mean_free_path_1e-16_ohm_m2": 17.9, "lowest_plasma_frequency_eV": 2.29, "highest_plasma_frequency_eV": 3.32, "resistivity_times_mean_free_path_along_best_axis_1e-16_ohm_m2": 13.8, "resistivity_times_mean_free_path_along_worst_axis_1e-16_ohm_m2": 25.2}, "ground_state": {"method": "r²SCAN", "program": "dft", "energy_above_hull_meV_per_atom": 28, "magnetic_order": "none"}, "notes_on_the_results": {"notes": ["The plasma frequency is 3.32 eV along c, 2.78 along a and 2.29 along b, with a root mean square of 2.83. On their own k-mesh, these sums have 0.57 states per eV and atom at the Fermi level.", "The resistivity times λ is 13.8 × 10⁻¹⁶ Ω m² along c, 18.0 along a and 25.2 along b, with a harmonic mean of 17.9."]}, "run_times": {"this_property": ["r²SCAN single point with band energies, 5 runs (16 atoms, 210 k-points): from 12 s (bands at 72 k-points) to 30 s (bands at 320 k-points) on 16 vCPUs (AMD EPYC), summing to 1.8 min.", "BoltzTraP2, band interpolation and Boltzmann transport, 3 runs (16 atoms, 8 bands): from 3 s (72 irreducible k-points) to 3 s (432 irreducible k-points) on 4 vCPUs (Intel Xeon), summing to 9 s.", "Together these used 29 vCPU-minutes."]}}